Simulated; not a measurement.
{"formula": "LaCu2Ga2", "space_group": "P4/nmm", "property": "relaxed structure and formation energy", "method": {"name": "r²SCAN", "program": "dft", "known_error": "On alloys and other crystals with few anions or none in our tests, it missed measured formation enthalpies by 0.05 eV per atom and volumes by 1.5% on average. Its competing phases and elements may have used any of our builds. Put on one zero, their energies agreed within 0.13 meV per atom in nine of ten, but about one magnetic run in fifty ended in another state."}, "notes": ["A learned potential took the relaxation's first steps, and DFT finished it. No distortion of lower symmetry was looked for, except any that an order of spins or orbitals brings, so the crystal may be unstable against one.", "The hull is built from a list of measured and predicted phases of these elements, in the same method. Most of those were relaxed by a learned potential and then loosely by DFT, which in a few left the potential's cell as it was.", "In our tests the cohesive energies of 22 transition metals missed by 0.4 eV per atom on average, and a compound carries its elements' errors in proportion.", "The states at the Fermi level are averaged over about 0.1 eV.", "A label such as Cu1 counts that element's sites, in the structure's order.", "The formation energy is relative to double hcp La, fcc Cu and α-Ga.", "Our list of phases has no other structure of this formula, so none was compared."], "values": {"formation_energy_eV_per_atom": -0.478, "energy_above_hull_meV_per_atom": 14, "cohesive_energy_eV_per_atom": 3.96, "band_gap_eV": 0.0, "states_at_fermi_level_per_eV_per_atom": 0.58, "unenhanced_sommerfeld_coefficient_mJ_per_K2_per_mol_of_atoms": 1.36, "density_g_per_cm3": 7.35, "volume_Å3_per_atom": 18.32, "magnetic_order": "none", "dimensions_of_bonding": 3, "is_polar": false, "nearest_neighbours_Å": {"Cu–Ga": 2.46, "La–Cu": 3.26}, "neighbours": {"La": "8 Cu (4 at 3.26 and 4 at 3.27 Å) and 8 Ga (4 at 3.26 and 4 at 3.32 Å)", "Cu1": "4 Ga at 2.48 Å, 4 Cu at 3.03 Å and 4 La at 3.26 Å [distorted cuboctahedron]", "Cu2": "5 Ga (1 at 2.46 and 4 at 2.50 Å) and 4 La at 3.27 Å", "Ga1": "4 Cu at 2.50 Å, 4 Ga at 3.03 Å and 4 La at 3.32 Å", "Ga2": "5 Cu (1 at 2.46 and 4 at 2.48 Å) and 4 La at 3.26 Å"}, "lowest_mixture_of_other_formulas": [{"formula": "LaGa2", "space_group": "P6/mmm", "share_of_atoms": 0.6, "formation_energy_eV_per_atom": -0.819, "structure_is_from": "the Materials Project"}, {"formula": "Cu", "share_of_atoms": 0.4}], "energy_above_that_mixture_meV_per_atom": 14}, "structure": {"origin_choice": 2, "cell": {"a": 4.283, "c": 9.991}, "sites": [["La", "2c", 0.25, 0.25, 0.2463], ["Cu", "2a", 0.75, 0.25, 0], ["Cu", "2c", 0.25, 0.25, 0.629], ["Ga", "2b", 0.75, 0.25, 0.5], ["Ga", "2c", 0.25, 0.25, 0.8754]], "relaxed_in": "r²SCAN", "before_relaxation": {"source": "a calculated one from the Alexandria database", "space_group": "P4/nmm", "origin_choice": 2, "cell": {"a": 4.31, "c": 10.066}, "sites": [["La", "2c", 0.25, 0.25, 0.2451], ["Cu", "2a", 0.75, 0.25, 0], ["Cu", "2c", 0.25, 0.25, 0.6298], ["Ga", "2b", 0.75, 0.25, 0.5], ["Ga", "2c", 0.25, 0.25, 0.8731]]}}, "notes_on_the_results": {"notes": ["The relaxed crystal is itself among the listed phases, one from Alexandria.", "No lower state came from starting with parallel or opposed spins."]}, "run_times": {"relaxation_and_ground_state": ["The learned potential PET-MAD, first guess at the structure, which DFT may not use (10 atoms): 17 s on 4 vCPUs (AMD EPYC).", "r²SCAN single point, 8 runs (10 atoms): from 8 s (192 k-points, light settings) to 25 s (192 k-points, spin-polarised, light settings) on 4 vCPUs (Intel Xeon), summing to 2.0 min.", "r²SCAN single point, 4 runs (20 atoms, spin-polarised, light settings): from 10 s (98 k-points) to 24 s (96 k-points) on 16 vCPUs, summing to 75 s.", "r²SCAN relaxation (10 atoms, 216 k-points, 5 steps): 33 s on 4 vCPUs (Intel Xeon).", "r²SCAN relaxation (10 atoms, 486 k-points, 5 steps): 18 s on 16 vCPUs (Intel Xeon).", "r²SCAN single point with band energies (10 atoms, 256 k-points, bands at 126 k-points): 6 s on 16 vCPUs (AMD EPYC).", "Together these used 38 vCPU-minutes."]}}